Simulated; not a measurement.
{"formula": "InGa3O6", "space_group": "P-1", "property": "point defect", "of": {"defect": "Sn on In's site"}, "method": {"name": "HSE06 supercell at one k-point, with the atoms held where r²SCAN left them after a search in PBEsol, and corrected for its size", "program": "VASP 6.6.1, with our DFT code for the band gap and the permittivities, and pydefect 0.10.1 for the correction", "known_error": "Twenty donors' levels were 0.13 eV from measured ones on average, but the eight deeper than 0.1 eV were 0.3 off and the worst 1.2."}, "notes": ["Charges from +1 to −1 were calculated, in a supercell of 80 atoms whose images lie 9.7 Å apart. There, at one mean-value k-point, away from Γ, VASP relaxed eight defect structures with PBEsol, and then, with r²SCAN, the best at each charge that the defect held. A relaxation stops, often at its first step in the second functional, once it is predicted to gain under 4 meV more in the first or 8 meV in the second, and that gain is counted. One that runs out of steps may have up to 50 meV left. The size correction (after Kumagai and Oba) uses a static permittivity of 9.4 to 12.1 by axis.", "A DX centre isn't ruled out, since the search has missed that deep state of charge −1 in other such donors. Only the nearest neighbours are listed, so longer bonds may be left out.", "The remaining notes are on the crystal's structure and ground state.", "The gap in r²SCAN is typically 20 to 30% too narrow, by our tests."], "caution": "Some of these results are doubtful; see the notes after them.", "structure": {"cell": {"a": 6.289, "b": 6.498, "c": 6.677, "alpha": 72, "beta": 61.95, "gamma": 75.79}, "sites": [["In", "2i", 0.0768, 0.3118, 0.195], ["Ga", "2i", 0.1081, 0.1729, 0.7089], ["Ga", "2i", 0.4052, 0.8117, 0.2941], ["Ga", "2i", 0.4222, 0.6883, 0.8169], ["O", "2i", 0.0628, 0.6664, 0.0614], ["O", "2i", 0.1295, 0.9665, 0.2635], ["O", "2i", 0.2392, 0.3233, 0.4042], ["O", "2i", 0.3013, 0.6778, 0.6035], ["O", "2i", 0.3683, 0.0101, 0.7688], ["O", "2i", 0.4555, 0.3527, 0.9321]], "relaxed_in": "r²SCAN", "starting_structure": "an ordered model of a disordered alloy, made by putting other elements into a structure from the Materials Project or the Crystallography Open Database and relaxing it with the learned potential PET-OMat"}, "values": {"host_band_gap_eV": 3.76, "stable_charges": [1, 0], "transition_levels": [{"charges": "+1/0", "above_valence_band_eV": 3.73, "below_conduction_band_eV": 0.03, "kind": "shallow donor"}]}, "ground_state": {"method": "r²SCAN", "program": "our DFT code", "energy_above_hull_meV_per_atom": 12, "magnetic_order": "none"}, "notes_on_the_results": {"notes": ["VASP then ran HSE06 on two of the defect's structures and on the perfect cell, with the atoms held. Those are the states that were stable in r²SCAN or might become so, and the hybrid hasn't tested any other charge. The valence-band top is the perfect cell's highest level, moved by r²SCAN's step from its k-point to the true top, and the gap of 3.8 eV is HSE06's by our DFT code.", "As the Fermi level rises through the gap, the defect's charge goes from +1 to 0. (+1/0) is shallow: no deeper state of its electron was found, and a hydrogen-like model with a calculated band mass of 0.25 free-electron masses binds it by roughly 0.03 eV. No negative state was found to be stable in the gap.", "Counting from the valence-band top, the study from r²SCAN's energies, in the same gap, has (+1/0) shallow, about 0.03 eV from the conduction-band bottom by a hydrogen-like model.", "At a charge of +1, it has 6 O at 2.04 to 2.12 Å, where In had 6 O at 2.11 to 2.22 Å.", "In HSE06 some of the charge is in a band at a charge of 0, so that state is left out.", "These further numbers aren't settled. A state at a charge of 0 isn't counted, since some of the charge is in a band. If it is counted, then by HSE06's own states, at +1 and 0, (+1/0) lies 0.56 eV inside the conduction band. The energy of so spread an electron depends on the cell. At its one k-point, the perfect crystal's lowest empty level lies 0.97 eV above the conduction-band bottom, and the electron gains up to 0.14 eV by exchange with itself.", "A shallow level's depth isn't the hybrid's own, since the model takes its mass and permittivity from the study in r²SCAN. HSE06 often makes so wide a gap too narrow, by a few tenths of an eV or, in the widest, by over 2 eV, so levels may lie further from one edge or both than is given, and one just inside the true gap may be missed."]}, "run_times": {"this_property": ["Our DFT code, r²SCAN single point (20 atoms, 48 k-points): 10 s on 4 vCPUs (AMD EPYC).", "Our DFT code, HSE06 single point with band energies (20 atoms, 48 k-points, bands at 3 k-points): 2.9 min on 16 vCPUs (AMD EPYC).", "Our DFT code, r²SCAN single point with band energies (20 atoms, 100 k-points, bands at 4 k-points): 9 s on 16 vCPUs (AMD EPYC).", "Our DFT code, r²SCAN DFPT Γ-point phonons, permittivity and Born charges with their ground state (20 atoms, 80 k-points, 80-point k-mesh for the density and further k-points of its own for the field's response): 2.5 min on 16 vCPUs (AMD EPYC).", "pydefect, finite-size charge corrections, 9 runs: 2 to 3 s each on 4 vCPUs, summing to 19 s.", "Its runs, timed or not, include those on the perfect crystal, and the semilocal search for the defect's structures."]}}